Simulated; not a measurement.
{"material": "amorphous Si₀.₉La₀.₁O₁.₆₇N₀.₁₉ on 4H-SiC", "family": "amorphous insulators on GaN and silicon carbide", "design": {"channel": "4H-SiC", "host": "Si", "guest": "La", "share": 0.1, "nitrogen": 0.1}, "what": "one periodic stack of amorphous Si₀.₉La₀.₁O₁.₆₇N₀.₁₉ and 4H-SiC(0001), with two interfaces", "formula": "La4C120H24N8O74Si154", "method": "Quenched from the melt with the learned potential PET-MAD, and partly relaxed in r²SCAN with the channel's inner planes held. The barriers use this stack's line-up, HSE06 edges for the channel, and dielectric-dependent PBE0 edges for the vibrating glass. The channel is two mirrored halves, whose backs are capped with hydrogen and face each other across a gap.", "check_against_measurements": {"summary": "Barriers for holes were compared with 18 photoemission values from three groups, mostly of simple oxides on GaN. A change of insulator within one group's values was 0.63 eV off, against 1.03 eV for predicting no change, but among the metal oxides alone it was hardly better than predicting no change. Barriers for electrons failed the same check (1.6 eV off, no better than no change), and oxynitrides, the interface's own dipole and the other properties are unchecked.", "properties": {"barrier for holes": {"bar": "missed, with an error in a change of 0.63 eV, where 0.5 was allowed and predicting no change gives 1.03", "least_change_taken_as_resolved": "0.65 eV"}}, "failed": {"barrier for electrons": "an error in a change of 1.63 eV, against a bar of 0.50 and 1.60 for predicting no change"}}, "known_limit": "Against 12 measured cases on GaN and SiC, ten of this method's conduction edges were within about 0.8 eV, as often high as low. MgO's was about 3 eV too low, and that of an oxide of Al and Ti 1.5 eV too high. So a change in the barrier for electrons between insulators was no better than predicting none.", "caveats": ["By our own rule, a cell is partly crystallised if its cations' strongest Bragg peak is over half a perfect crystal's. Glassy ones have 0.15 to 0.4 of it, and some lie between.", "The hybrid's gaps of these glasses can miss those of real films by about 2 eV either way. Silica's is 9.9 eV against a measured 8.9 (Afanas'ev and Stesmans, 2000), and MgO's barriers on GaN are 2.3 eV for holes and 0.1 for electrons, against a measured 1.2 and 2.8 (Supardan and colleagues, 2019)."], "against_photoemission": "This very pair wasn't compared. In the check's SiO₂ on 4H-SiC, the insulator's conduction edge over the channel's valence edge is 0.13 eV above one group's measured value, and the barrier for holes is 0.88 eV above one group's measured value. Nitrogen moves the valence edge, and this design may miss by another amount.", "quench_ps": 13.8, "partly_crystallised": false, "strongest_bragg_peak_of_the_cations": 0.266, "barriers_ev": {"electrons": 2.83, "holes": 1.535}, "r2scan_gap_at_one_k_point_ev": 1.947, "largest_force_left_ev_angstrom": 0.148, "structure_from_learned_potential": {"lattice_angstrom": [[9.228, 5.328, 0.0], [-9.228, 5.328, 0.0], [0.0, 0.0, 45.939]], "sites_fractional": [["Si", 0.992, 0.4939, 0.5974], ["Si", 0.1648, 0.8258, 0.5965], ["Si", 0.0026, 0.9953, 0.594], ["Si", 0.1653, 0.3295, 0.5978], ["Si", 0.3321, 0.6633, 0.5966], ["Si", 0.3358, 0.1628, 0.5974], ["Si", 0.4984, 0.5008, 0.597], ["Si", 0.6635, 0.8313, 0.5969], ["Si", 0.4993, 0.0004, 0.5965], ["Si", 0.6666, 0.3316, 0.594], ["Si", 0.8308, 0.6619, 0.5958], ["Si", 0.8302, 0.1555, 0.5967], ["C", 0.1632, 0.6588, 0.5839], ["C", 0.3307, 0.9956, 0.583], ["C", 0.1697, 0.1659, 0.5833], ["C", 0.3306, 0.4964, 0.5831], ["C", 0.4978, 0.8324, 0.583], ["C", 0.4982, 0.3325, 0.5835], ["C", 0.6654, 0.6657, 0.5832], ["C", 0.8326, 0.9932, 0.5823], ["C", 0.6672, 0.1637, 0.5826], ["C", 0.8323, 0.4982, 0.5813], ["C", 0.9991, 0.8266, 0.5825], ["C", 0.9967, 0.3282, 0.5848], ["Si", 0.166, 0.665, 0.542], ["Si", 0.3327, 0.9991, 0.5418], ["Si", 0.168, 0.1673, 0.5418], ["Si", 0.3326, 0.4992, 0.5419], ["Si", 0.4995, 0.8333, 0.5418], ["Si", 0.4992, 0.3335, 0.5418], ["Si", 0.6664, 0.6667, 0.5418], ["Si", 0.8326, 0.9985, 0.5414], ["Si", 0.667, 0.166, 0.5415], ["Si", 0.8335, 0.5, 0.541], ["Si", 0.9997, 0.8317, 0.5414], ["Si", 0.9994, 0.3326, 0.5424], ["C", 0.1667, 0.5, 0.5281], ["C", 0.3333, 0.8333, 0.5281], ["C", 0.1667, 1.0, 0.5281], ["C", 0.3333, 0.3333, 0.5281], ["C", 0.5, 0.6667, 0.5281], ["C", 0.5, 0.1667, 0.5281], ["C", 0.6667, 0.5, 0.5281], ["C", 0.8333, 0.8333, 0.5281], ["C", 0.6667, 1.0, 0.5281], ["C", 0.8333, 0.3333, 0.5281], ["C", 0.0, 0.6667, 0.5281], ["C", 0.0, 0.1667, 0.5281], ["Si", 0.1667, 0.5, 0.4869], ["Si", 0.3333, 0.8333, 0.4869], ["Si", 0.1667, 1.0, 0.4869], ["Si", 0.3333, 0.3333, 0.4869], ["Si", 0.5, 0.6667, 0.4869], ["Si", 0.5, 0.1667, 0.4869], ["Si", 0.6667, 0.5, 0.4869], ["Si", 0.8333, 0.8333, 0.4869], ["Si", 0.6667, 1.0, 0.4869], ["Si", 0.8333, 0.3333, 0.4869], ["Si", 0.0, 0.6667, 0.4869], ["Si", 0.0, 0.1667, 0.4869], ["C", 0.1667, 0.6667, 0.4732], ["C", 0.3333, 0.0, 0.4732], ["C", 0.1667, 0.1667, 0.4732], ["C", 0.3333, 0.5, 0.4732], ["C", 0.5, 0.8333, 0.4732], ["C", 0.5, 0.3333, 0.4732], ["C", 0.6667, 0.6667, 0.4732], ["C", 0.8333, 0.0, 0.4732], ["C", 0.6667, 0.1667, 0.4732], ["C", 0.8333, 0.5, 0.4732], ["C", 0.0, 0.8333, 0.4732], ["C", 0.0, 0.3333, 0.4732], ["Si", 0.1667, 0.6667, 0.4321], ["Si", 0.3333, 0.0, 0.4321], ["Si", 0.1667, 0.1667, 0.4321], ["Si", 0.3333, 0.5, 0.4321], ["Si", 0.5, 0.8333, 0.4321], ["Si", 0.5, 0.3333, 0.4321], ["Si", 0.6667, 0.6667, 0.4321], ["Si", 0.8333, 0.0, 0.4321], ["Si", 0.6667, 0.1667, 0.4321], ["Si", 0.8333, 0.5, 0.4321], ["Si", 0.0, 0.8333, 0.4321], ["Si", 0.0, 0.3333, 0.4321], ["C", 1.0, 0.5, 0.4185], ["C", 0.1667, 0.8333, 0.4185], ["C", 0.0, 0.0, 0.4185], ["C", 0.1667, 0.3333, 0.4185], ["C", 0.3333, 0.6667, 0.4185], ["C", 0.3333, 0.1667, 0.4185], ["C", 0.5, 0.5, 0.4185], ["C", 0.6667, 0.8333, 0.4185], ["C", 0.5, 1.0, 0.4185], ["C", 0.6667, 0.3333, 0.4185], ["C", 0.8333, 0.6667, 0.4185], ["C", 0.8333, 0.1667, 0.4185], ["Si", 1.0, 0.5, 0.3773], ["Si", 0.1667, 0.8333, 0.3773], ["Si", 0.0, 0.0, 0.3773], ["Si", 0.1667, 0.3333, 0.3773], ["Si", 0.3333, 0.6667, 0.3773], ["Si", 0.3333, 0.1667, 0.3773], ["Si", 0.5, 0.5, 0.3773], ["Si", 0.6667, 0.8333, 0.3773], ["Si", 0.5, 1.0, 0.3773], ["Si", 0.6667, 0.3333, 0.3773], ["Si", 0.8333, 0.6667, 0.3773], ["Si", 0.8333, 0.1667, 0.3773], ["C", 0.1667, 0.6667, 0.3636], ["C", 0.3333, 0.0, 0.3636], ["C", 0.1667, 0.1667, 0.3636], ["C", 0.3333, 0.5, 0.3636], ["C", 0.5, 0.8333, 0.3636], ["C", 0.5, 0.3333, 0.3636], ["C", 0.6667, 0.6667, 0.3636], ["C", 0.8333, 0.0, 0.3636], ["C", 0.6667, 0.1667, 0.3636], ["C", 0.8333, 0.5, 0.3636], ["C", 0.0, 0.8333, 0.3636], ["C", 0.0, 0.3333, 0.3636], ["H", 0.1667, 0.6667, 0.3403], ["H", 0.3333, 0.0, 0.3403], ["H", 0.1667, 0.1667, 0.3403], ["H", 0.3333, 0.5, 0.3403], ["H", 0.5, 0.8333, 0.3403], ["H", 0.5, 0.3333, 0.3403], ["H", 0.6667, 0.6667, 0.3403], ["H", 0.8333, 0.0, 0.3403], ["H", 0.6667, 0.1667, 0.3403], ["H", 0.8333, 0.5, 0.3403], ["H", 0.0, 0.8333, 0.3403], ["H", 0.0, 0.3333, 0.3403], ["Si", 0.9983, 0.5023, 0.0006], ["Si", 0.1661, 0.8444, 0.0004], ["Si", 0.9941, 0.0057, 0.9982], ["Si", 0.1644, 0.3413, 0.0012], ["Si", 0.3316, 0.6724, 0.0005], ["Si", 0.3376, 0.1765, 0.0002], ["Si", 0.4983, 0.5036, 0.0001], ["Si", 0.6655, 0.835, 0.0001], ["Si", 0.4995, 0.0091, 0.9994], ["Si", 0.6772, 0.3426, 0.9981], ["Si", 0.8309, 0.6713, 0.0014], ["Si", 0.8221, 0.1617, 0.9984], ["C", 0.1653, 0.6738, 0.0134], ["C", 0.3334, 0.0083, 0.014], ["C", 0.1673, 0.1718, 0.0115], ["C", 0.3338, 0.5057, 0.0144], ["C", 0.4995, 0.8402, 0.0121], ["C", 0.5044, 0.3388, 0.0121], ["C", 0.6632, 0.668, 0.0149], ["C", 0.8308, 0.0005, 0.0139], ["C", 0.6632, 0.1729, 0.0137], ["C", 0.8352, 0.5063, 0.0139], ["C", 0.9984, 0.8401, 0.0129], ["C", 0.9944, 0.3326, 0.0139], ["Si", 0.1662, 0.6678, 0.0548], ["Si", 0.3337, 0.0021, 0.0551], ["Si", 0.1666, 0.1671, 0.0544], ["Si", 0.3337, 0.5014, 0.0551], ["Si", 0.5003, 0.8349, 0.0544], ["Si", 0.5011, 0.3337, 0.0545], ["Si", 0.6658, 0.6667, 0.0553], ["Si", 0.833, 0.9999, 0.0546], ["Si", 0.6662, 0.168, 0.0545], ["Si", 0.8335, 0.5004, 0.055], ["Si", 0.9995, 0.8346, 0.0546], ["Si", 0.9985, 0.3328, 0.0547], ["C", 0.1667, 0.5, 0.0684], ["C", 0.3333, 0.8333, 0.0684], ["C", 0.1667, 1.0, 0.0684], ["C", 0.3333, 0.3333, 0.0684], ["C", 0.5, 0.6667, 0.0684], ["C", 0.5, 0.1667, 0.0684], ["C", 0.6667, 0.5, 0.0684], ["C", 0.8333, 0.8333, 0.0684], ["C", 0.6667, 1.0, 0.0684], ["C", 0.8333, 0.3333, 0.0684], ["C", 0.0, 0.6667, 0.0684], ["C", 0.0, 0.1667, 0.0684], ["Si", 0.1667, 0.5, 0.1096], ["Si", 0.3333, 0.8333, 0.1096], ["Si", 0.1667, 1.0, 0.1096], ["Si", 0.3333, 0.3333, 0.1096], ["Si", 0.5, 0.6667, 0.1096], ["Si", 0.5, 0.1667, 0.1096], ["Si", 0.6667, 0.5, 0.1096], ["Si", 0.8333, 0.8333, 0.1096], ["Si", 0.6667, 1.0, 0.1096], ["Si", 0.8333, 0.3333, 0.1096], ["Si", 0.0, 0.6667, 0.1096], ["Si", 0.0, 0.1667, 0.1096], ["C", 0.1667, 0.6667, 0.1233], ["C", 0.3333, 0.0, 0.1233], ["C", 0.1667, 0.1667, 0.1233], ["C", 0.3333, 0.5, 0.1233], ["C", 0.5, 0.8333, 0.1233], ["C", 0.5, 0.3333, 0.1233], ["C", 0.6667, 0.6667, 0.1233], ["C", 0.8333, 0.0, 0.1233], ["C", 0.6667, 0.1667, 0.1233], ["C", 0.8333, 0.5, 0.1233], ["C", 0.0, 0.8333, 0.1233], ["C", 0.0, 0.3333, 0.1233], ["Si", 0.1667, 0.6667, 0.1644], ["Si", 0.3333, 0.0, 0.1644], ["Si", 0.1667, 0.1667, 0.1644], ["Si", 0.3333, 0.5, 0.1644], ["Si", 0.5, 0.8333, 0.1644], ["Si", 0.5, 0.3333, 0.1644], ["Si", 0.6667, 0.6667, 0.1644], ["Si", 0.8333, 0.0, 0.1644], ["Si", 0.6667, 0.1667, 0.1644], ["Si", 0.8333, 0.5, 0.1644], ["Si", 0.0, 0.8333, 0.1644], ["Si", 0.0, 0.3333, 0.1644], ["C", 1.0, 0.5, 0.178], ["C", 0.1667, 0.8333, 0.178], ["C", 0.0, 0.0, 0.178], ["C", 0.1667, 0.3333, 0.178], ["C", 0.3333, 0.6667, 0.178], ["C", 0.3333, 0.1667, 0.178], ["C", 0.5, 0.5, 0.178], ["C", 0.6667, 0.8333, 0.178], ["C", 0.5, 1.0, 0.178], ["C", 0.6667, 0.3333, 0.178], ["C", 0.8333, 0.6667, 0.178], ["C", 0.8333, 0.1667, 0.178], ["Si", 1.0, 0.5, 0.2192], ["Si", 0.1667, 0.8333, 0.2192], ["Si", 0.0, 0.0, 0.2192], ["Si", 0.1667, 0.3333, 0.2192], ["Si", 0.3333, 0.6667, 0.2192], ["Si", 0.3333, 0.1667, 0.2192], ["Si", 0.5, 0.5, 0.2192], ["Si", 0.6667, 0.8333, 0.2192], ["Si", 0.5, 1.0, 0.2192], ["Si", 0.6667, 0.3333, 0.2192], ["Si", 0.8333, 0.6667, 0.2192], ["Si", 0.8333, 0.1667, 0.2192], ["C", 0.1667, 0.6667, 0.233], ["C", 0.3333, 0.0, 0.233], ["C", 0.1667, 0.1667, 0.233], ["C", 0.3333, 0.5, 0.233], ["C", 0.5, 0.8333, 0.233], ["C", 0.5, 0.3333, 0.233], ["C", 0.6667, 0.6667, 0.233], ["C", 0.8333, 0.0, 0.233], ["C", 0.6667, 0.1667, 0.233], ["C", 0.8333, 0.5, 0.233], ["C", 0.0, 0.8333, 0.233], ["C", 0.0, 0.3333, 0.233], ["H", 0.1667, 0.6667, 0.2563], ["H", 0.3333, 0.0, 0.2563], ["H", 0.1667, 0.1667, 0.2563], ["H", 0.3333, 0.5, 0.2563], ["H", 0.5, 0.8333, 0.2563], ["H", 0.5, 0.3333, 0.2563], ["H", 0.6667, 0.6667, 0.2563], ["H", 0.8333, 0.0, 0.2563], ["H", 0.6667, 0.1667, 0.2563], ["H", 0.8333, 0.5, 0.2563], ["H", 0.0, 0.8333, 0.2563], ["H", 0.0, 0.3333, 0.2563], ["O", 0.8662, 0.765, 0.7918], ["Si", 0.4373, 0.0936, 0.6543], ["O", 0.6131, 0.3162, 0.7312], ["Si", 0.1465, 0.9364, 0.8926], ["O", 0.5953, 0.0622, 0.9126], ["O", 0.1478, 0.1413, 0.6746], ["O", 0.9594, 0.6503, 0.7252], ["O", 0.1187, 0.793, 0.7807], ["O", 0.7615, 0.473, 0.6787], ["O", 0.1761, 0.3712, 0.9661], ["O", 0.9582, 0.4887, 0.6332], ["O", 0.1813, 0.8868, 0.965], ["O", 0.8547, 0.5054, 0.785], ["O", 0.5603, 0.4094, 0.9128], ["Si", 0.8497, 0.1733, 0.7004], ["O", 0.0372, 0.4052, 0.8186], ["O", 0.3762, 0.5495, 0.7922], ["Si", 0.1406, 0.2881, 0.6679], ["N", 0.6425, 0.8263, 0.6352], ["La", 0.7783, 0.9385, 0.7615], ["O", 0.4497, 0.8251, 0.8836], ["O", 0.2542, 0.785, 0.7348], ["O", 0.8326, 0.2916, 0.9189], ["O", 0.6547, 0.7993, 0.9649], ["O", 0.0035, 0.5198, 0.8672], ["Si", 0.454, 0.9744, 0.8934], ["Si", 0.4338, 0.3626, 0.9372], ["O", 0.3667, 0.1394, 0.8164], ["N", 0.3056, 0.9656, 0.9119], ["Si", 0.1035, 0.6426, 0.72], ["O", 0.5061, 0.0231, 0.632], ["O", 0.046, 0.2121, 0.9194], ["Si", 0.749, 0.9816, 0.6548], ["O", 0.4649, 0.0097, 0.964], ["O", 0.4886, 0.6582, 0.6823], ["O", 0.1454, 0.6789, 0.6844], ["Si", 0.9644, 0.0453, 0.9288], ["O", 0.5161, 0.6075, 0.8754], ["O", 0.5293, 0.7843, 0.8297], ["Si", 0.5373, 0.4034, 0.7438], ["O", 0.8928, 0.5555, 0.9177], ["O", 0.6683, 0.7898, 0.7286], ["O", 0.3498, 0.6639, 0.6325], ["O", 0.9874, 0.0165, 0.9629], ["O", 0.4806, 0.3265, 0.8568], ["O", 0.1311, 0.0379, 0.7852], ["Si", 0.1064, 0.4712, 0.8487], ["Si", 0.3069, 0.1355, 0.7825], ["La", 0.9445, 0.3576, 0.7703], ["O", 0.3589, 0.5281, 0.7382], ["O", 0.164, 0.81, 0.6317], ["La", 0.5798, 0.0721, 0.8137], ["O", 0.365, 0.7977, 0.7898], ["O", 0.6585, 0.5521, 0.7597], ["O", 0.7348, 0.1152, 0.7827], ["O", 0.3067, 0.6558, 0.965], ["O", 0.0175, 0.9893, 0.6287], ["O", 0.0471, 0.7726, 0.8806], ["Si", 0.375, 0.1541, 0.8521], ["O", 0.0415, 0.9672, 0.9123], ["Si", 0.8108, 0.4875, 0.6447], ["N", 0.7799, 0.128, 0.9644], ["Si", 0.3008, 0.4211, 0.7671], ["Si", 0.0255, 0.9865, 0.6632], ["O", 0.1393, 0.3632, 0.8701], ["Si", 0.6736, 0.3192, 0.6985], ["O", 0.3103, 0.3491, 0.9154], ["O", 0.5172, 0.462, 0.7113], ["O", 0.1796, 0.5013, 0.9177], ["O", 0.1649, 0.3262, 0.6333], ["O", 0.7109, 0.3673, 0.9625], ["O", 0.3234, 0.9627, 0.6746], ["Si", 0.1662, 0.5095, 0.9523], ["Si", 0.1677, 0.354, 0.904], ["N", 0.0058, 0.496, 0.963], ["Si", 0.0213, 0.8674, 0.7739], ["Si", 0.2767, 0.847, 0.7669], ["Si", 0.8547, 0.4227, 0.9402], ["O", 0.5452, 0.2081, 0.6778], ["O", 0.1368, 0.3133, 0.7711], ["Si", 0.6259, 0.559, 0.8922], ["O", 0.0897, 0.4978, 0.7317], ["N", 0.3852, 0.307, 0.7655], ["Si", 0.492, 0.6668, 0.6471], ["O", 0.9832, 0.255, 0.6775], ["O", 0.6863, 0.2969, 0.8331], ["O", 0.3668, 0.0286, 0.7686], ["O", 0.8195, 0.1165, 0.6314], ["O", 0.0446, 0.8561, 0.676], ["N", 0.2836, 0.6166, 0.8434], ["O", 0.36, 0.1876, 0.9577], ["Si", 0.327, 0.005, 0.9481], ["O", 0.5001, 0.5289, 0.6326], ["O", 0.8014, 0.2911, 0.7069], ["Si", 0.7517, 0.1189, 0.9294], ["Si", 0.7648, 0.5826, 0.7888], ["Si", 0.6511, 0.4193, 0.8427], ["Si", 0.4043, 0.5217, 0.7052], ["Si", 0.3744, 0.6751, 0.8109], ["O", 0.8623, 0.9423, 0.6726], ["Si", 0.173, 0.8193, 0.6669], ["O", 0.7057, 0.0455, 0.6824], ["O", 0.8889, 0.1281, 0.73], ["O", 0.2669, 0.4131, 0.6862], ["Si", 0.9254, 0.5968, 0.8832], ["O", 0.825, 0.6384, 0.6319], ["O", 0.6964, 0.6853, 0.9169], ["La", 0.8032, 0.715, 0.7082], ["O", 0.3567, 0.1572, 0.633], ["O", 0.2166, 0.064, 0.8672], ["N", 0.7501, 0.5459, 0.8699], ["O", 0.804, 0.0042, 0.9171], ["Si", 0.4477, 0.7033, 0.8618], ["O", 0.813, 0.6722, 0.9659], ["O", 0.677, 0.3456, 0.6295], ["N", 0.5107, 0.5032, 0.9619], ["Si", 0.6696, 0.6659, 0.9514], ["O", 0.4532, 0.0585, 0.8628], ["O", 0.9666, 0.8915, 0.7433], ["O", 0.65, 0.519, 0.8158]]}, "structure_after_r2scan": {"lattice_angstrom": [[9.228, 5.328, 0.0], [-9.228, 5.328, 0.0], [0.0, 0.0, 45.939]], "sites_fractional": [["Si", 0.9936, 0.4953, 0.5977], ["Si", 0.1671, 0.8264, 0.5965], ["Si", 0.0035, 0.9946, 0.5942], ["Si", 0.1671, 0.3286, 0.5981], ["Si", 0.3342, 0.663, 0.5973], ["Si", 0.3362, 0.1624, 0.597], ["Si", 0.5, 0.5003, 0.5968], ["Si", 0.6648, 0.831, 0.5971], ["Si", 0.5004, 0.0013, 0.5967], ["Si", 0.6682, 0.3321, 0.5942], ["Si", 0.8322, 0.6633, 0.595], ["Si", 0.8319, 0.1552, 0.5972], ["C", 0.1654, 0.6592, 0.584], ["C", 0.3321, 0.9957, 0.5828], ["C", 0.1699, 0.1652, 0.5832], ["C", 0.3316, 0.4959, 0.5833], ["C", 0.4989, 0.8329, 0.5834], ["C", 0.4994, 0.3322, 0.5833], ["C", 0.6662, 0.6657, 0.5828], ["C", 0.834, 0.9933, 0.5824], ["C", 0.6689, 0.164, 0.5829], ["C", 0.8335, 0.4983, 0.581], ["C", 0.0013, 0.8274, 0.5822], ["C", 0.9982, 0.3286, 0.5853], ["Si", 0.1663, 0.6648, 0.5422], ["Si", 0.3328, 0.999, 0.5418], ["Si", 0.168, 0.1671, 0.5419], ["Si", 0.3326, 0.499, 0.5421], ["Si", 0.4996, 0.8334, 0.5421], ["Si", 0.4994, 0.3335, 0.5419], ["Si", 0.6665, 0.6668, 0.5417], ["Si", 0.8327, 0.9983, 0.5416], ["Si", 0.6673, 0.166, 0.5418], ["Si", 0.8338, 0.4999, 0.541], ["Si", 0.0003, 0.8319, 0.5414], ["Si", 0.9996, 0.3327, 0.5427], ["C", 0.1667, 0.5, 0.5281], ["C", 0.3333, 0.8333, 0.5281], ["C", 0.1667, 1.0, 0.5281], ["C", 0.3333, 0.3333, 0.5281], ["C", 0.5, 0.6667, 0.5281], ["C", 0.5, 0.1667, 0.5281], ["C", 0.6667, 0.5, 0.5281], ["C", 0.8333, 0.8333, 0.5281], ["C", 0.6667, 1.0, 0.5281], ["C", 0.8333, 0.3333, 0.5281], ["C", 0.0, 0.6667, 0.5281], ["C", 0.0, 0.1667, 0.5281], ["Si", 0.1667, 0.5, 0.4869], ["Si", 0.3333, 0.8333, 0.4869], ["Si", 0.1667, 1.0, 0.4869], ["Si", 0.3333, 0.3333, 0.4869], ["Si", 0.5, 0.6667, 0.4869], ["Si", 0.5, 0.1667, 0.4869], ["Si", 0.6667, 0.5, 0.4869], ["Si", 0.8333, 0.8333, 0.4869], ["Si", 0.6667, 1.0, 0.4869], ["Si", 0.8333, 0.3333, 0.4869], ["Si", 0.0, 0.6667, 0.4869], ["Si", 0.0, 0.1667, 0.4869], ["C", 0.1667, 0.6667, 0.4732], ["C", 0.3333, 0.0, 0.4732], ["C", 0.1667, 0.1667, 0.4732], ["C", 0.3333, 0.5, 0.4732], ["C", 0.5, 0.8333, 0.4732], ["C", 0.5, 0.3333, 0.4732], ["C", 0.6667, 0.6667, 0.4732], ["C", 0.8333, 0.0, 0.4732], ["C", 0.6667, 0.1667, 0.4732], ["C", 0.8333, 0.5, 0.4732], ["C", 0.0, 0.8333, 0.4732], ["C", 0.0, 0.3333, 0.4732], ["Si", 0.1667, 0.6667, 0.4321], ["Si", 0.3333, 0.0, 0.4321], ["Si", 0.1667, 0.1667, 0.4321], ["Si", 0.3333, 0.5, 0.4321], ["Si", 0.5, 0.8333, 0.4321], ["Si", 0.5, 0.3333, 0.4321], ["Si", 0.6667, 0.6667, 0.4321], ["Si", 0.8333, 0.0, 0.4321], ["Si", 0.6667, 0.1667, 0.4321], ["Si", 0.8333, 0.5, 0.4321], ["Si", 0.0, 0.8333, 0.4321], ["Si", 0.0, 0.3333, 0.4321], ["C", 1.0, 0.5, 0.4185], ["C", 0.1667, 0.8333, 0.4185], ["C", 0.0, 0.0, 0.4185], ["C", 0.1667, 0.3333, 0.4185], ["C", 0.3333, 0.6667, 0.4185], ["C", 0.3333, 0.1667, 0.4185], ["C", 0.5, 0.5, 0.4185], ["C", 0.6667, 0.8333, 0.4185], ["C", 0.5, 1.0, 0.4185], ["C", 0.6667, 0.3333, 0.4185], ["C", 0.8333, 0.6667, 0.4185], ["C", 0.8333, 0.1667, 0.4185], ["Si", 1.0, 0.5, 0.3773], ["Si", 0.1667, 0.8333, 0.3773], ["Si", 0.0, 0.0, 0.3773], ["Si", 0.1667, 0.3333, 0.3773], ["Si", 0.3333, 0.6667, 0.3773], ["Si", 0.3333, 0.1667, 0.3773], ["Si", 0.5, 0.5, 0.3773], ["Si", 0.6667, 0.8333, 0.3773], ["Si", 0.5, 1.0, 0.3773], ["Si", 0.6667, 0.3333, 0.3773], ["Si", 0.8333, 0.6667, 0.3773], ["Si", 0.8333, 0.1667, 0.3773], ["C", 0.1667, 0.6667, 0.3636], ["C", 0.3333, 0.0, 0.3636], ["C", 0.1667, 0.1667, 0.3636], ["C", 0.3333, 0.5, 0.3636], ["C", 0.5, 0.8333, 0.3636], ["C", 0.5, 0.3333, 0.3636], ["C", 0.6667, 0.6667, 0.3636], ["C", 0.8333, 0.0, 0.3636], ["C", 0.6667, 0.1667, 0.3636], ["C", 0.8333, 0.5, 0.3636], ["C", 0.0, 0.8333, 0.3636], ["C", 0.0, 0.3333, 0.3636], ["H", 0.1667, 0.6667, 0.3403], ["H", 0.3333, 0.0, 0.3403], ["H", 0.1667, 0.1667, 0.3403], ["H", 0.3333, 0.5, 0.3403], ["H", 0.5, 0.8333, 0.3403], ["H", 0.5, 0.3333, 0.3403], ["H", 0.6667, 0.6667, 0.3403], ["H", 0.8333, 0.0, 0.3403], ["H", 0.6667, 0.1667, 0.3403], ["H", 0.8333, 0.5, 0.3403], ["H", 0.0, 0.8333, 0.3403], ["H", 0.0, 0.3333, 0.3403], ["Si", 0.9996, 0.5003, 0.0005], ["Si", 0.1669, 0.8421, 0.0004], ["Si", 0.9954, 0.0034, 0.9984], ["Si", 0.1654, 0.3396, 0.0013], ["Si", 0.3324, 0.6704, 0.0006], ["Si", 0.3379, 0.1734, 0.0005], ["Si", 0.499, 0.5013, 0.0001], ["Si", 0.6665, 0.8333, 0.9998], ["Si", 0.5007, 0.0064, 0.9996], ["Si", 0.6785, 0.3405, 0.9982], ["Si", 0.832, 0.6696, 0.0014], ["Si", 0.8231, 0.1592, 0.9986], ["C", 0.1663, 0.6724, 0.0134], ["C", 0.3342, 0.0061, 0.0142], ["C", 0.1681, 0.1702, 0.0116], ["C", 0.3349, 0.5042, 0.0145], ["C", 0.5006, 0.838, 0.0123], ["C", 0.5049, 0.3365, 0.0121], ["C", 0.6641, 0.6665, 0.0148], ["C", 0.8321, 0.9987, 0.0139], ["C", 0.6643, 0.1711, 0.0138], ["C", 0.8364, 0.5049, 0.0139], ["C", 0.9994, 0.8382, 0.0129], ["C", 0.9957, 0.3311, 0.014], ["Si", 0.1662, 0.6676, 0.0547], ["Si", 0.3338, 0.0017, 0.0551], ["Si", 0.1666, 0.1668, 0.0543], ["Si", 0.3341, 0.5012, 0.0551], ["Si", 0.5005, 0.8344, 0.0543], ["Si", 0.5013, 0.3333, 0.0544], ["Si", 0.6658, 0.6665, 0.0551], ["Si", 0.8331, 0.9993, 0.0545], ["Si", 0.6661, 0.1677, 0.0545], ["Si", 0.8338, 0.5002, 0.0548], ["Si", 0.9994, 0.8341, 0.0545], ["Si", 0.9984, 0.3322, 0.0546], ["C", 0.1667, 0.5, 0.0684], ["C", 0.3333, 0.8333, 0.0684], ["C", 0.1667, 1.0, 0.0684], ["C", 0.3333, 0.3333, 0.0684], ["C", 0.5, 0.6667, 0.0684], ["C", 0.5, 0.1667, 0.0684], ["C", 0.6667, 0.5, 0.0684], ["C", 0.8333, 0.8333, 0.0684], ["C", 0.6667, 1.0, 0.0684], ["C", 0.8333, 0.3333, 0.0684], ["C", 0.0, 0.6667, 0.0684], ["C", 0.0, 0.1667, 0.0684], ["Si", 0.1667, 0.5, 0.1096], ["Si", 0.3333, 0.8333, 0.1096], ["Si", 0.1667, 1.0, 0.1096], ["Si", 0.3333, 0.3333, 0.1096], ["Si", 0.5, 0.6667, 0.1096], ["Si", 0.5, 0.1667, 0.1096], ["Si", 0.6667, 0.5, 0.1096], ["Si", 0.8333, 0.8333, 0.1096], ["Si", 0.6667, 1.0, 0.1096], ["Si", 0.8333, 0.3333, 0.1096], ["Si", 0.0, 0.6667, 0.1096], ["Si", 0.0, 0.1667, 0.1096], ["C", 0.1667, 0.6667, 0.1233], ["C", 0.3333, 0.0, 0.1233], ["C", 0.1667, 0.1667, 0.1233], ["C", 0.3333, 0.5, 0.1233], ["C", 0.5, 0.8333, 0.1233], ["C", 0.5, 0.3333, 0.1233], ["C", 0.6667, 0.6667, 0.1233], ["C", 0.8333, 0.0, 0.1233], ["C", 0.6667, 0.1667, 0.1233], ["C", 0.8333, 0.5, 0.1233], ["C", 0.0, 0.8333, 0.1233], ["C", 0.0, 0.3333, 0.1233], ["Si", 0.1667, 0.6667, 0.1644], ["Si", 0.3333, 0.0, 0.1644], ["Si", 0.1667, 0.1667, 0.1644], ["Si", 0.3333, 0.5, 0.1644], ["Si", 0.5, 0.8333, 0.1644], ["Si", 0.5, 0.3333, 0.1644], ["Si", 0.6667, 0.6667, 0.1644], ["Si", 0.8333, 0.0, 0.1644], ["Si", 0.6667, 0.1667, 0.1644], ["Si", 0.8333, 0.5, 0.1644], ["Si", 0.0, 0.8333, 0.1644], ["Si", 0.0, 0.3333, 0.1644], ["C", 1.0, 0.5, 0.178], ["C", 0.1667, 0.8333, 0.178], ["C", 0.0, 0.0, 0.178], ["C", 0.1667, 0.3333, 0.178], ["C", 0.3333, 0.6667, 0.178], ["C", 0.3333, 0.1667, 0.178], ["C", 0.5, 0.5, 0.178], ["C", 0.6667, 0.8333, 0.178], ["C", 0.5, 1.0, 0.178], ["C", 0.6667, 0.3333, 0.178], ["C", 0.8333, 0.6667, 0.178], ["C", 0.8333, 0.1667, 0.178], ["Si", 1.0, 0.5, 0.2192], ["Si", 0.1667, 0.8333, 0.2192], ["Si", 0.0, 0.0, 0.2192], ["Si", 0.1667, 0.3333, 0.2192], ["Si", 0.3333, 0.6667, 0.2192], ["Si", 0.3333, 0.1667, 0.2192], ["Si", 0.5, 0.5, 0.2192], ["Si", 0.6667, 0.8333, 0.2192], ["Si", 0.5, 1.0, 0.2192], ["Si", 0.6667, 0.3333, 0.2192], ["Si", 0.8333, 0.6667, 0.2192], ["Si", 0.8333, 0.1667, 0.2192], ["C", 0.1667, 0.6667, 0.233], ["C", 0.3333, 0.0, 0.233], ["C", 0.1667, 0.1667, 0.233], ["C", 0.3333, 0.5, 0.233], ["C", 0.5, 0.8333, 0.233], ["C", 0.5, 0.3333, 0.233], ["C", 0.6667, 0.6667, 0.233], ["C", 0.8333, 0.0, 0.233], ["C", 0.6667, 0.1667, 0.233], ["C", 0.8333, 0.5, 0.233], ["C", 0.0, 0.8333, 0.233], ["C", 0.0, 0.3333, 0.233], ["H", 0.1667, 0.6667, 0.2563], ["H", 0.3333, 0.0, 0.2563], ["H", 0.1667, 0.1667, 0.2563], ["H", 0.3333, 0.5, 0.2563], ["H", 0.5, 0.8333, 0.2563], ["H", 0.5, 0.3333, 0.2563], ["H", 0.6667, 0.6667, 0.2563], ["H", 0.8333, 0.0, 0.2563], ["H", 0.6667, 0.1667, 0.2563], ["H", 0.8333, 0.5, 0.2563], ["H", 0.0, 0.8333, 0.2563], ["H", 0.0, 0.3333, 0.2563], ["O", 0.8826, 0.7618, 0.7914], ["Si", 0.4351, 0.0948, 0.6542], ["O", 0.6358, 0.3171, 0.7301], ["Si", 0.152, 0.9311, 0.8925], ["O", 0.5981, 0.0546, 0.9135], ["O", 0.1552, 0.1302, 0.6742], ["O", 0.9748, 0.6466, 0.725], ["O", 0.1351, 0.7842, 0.7808], ["O", 0.7545, 0.4881, 0.6775], ["O", 0.1789, 0.3699, 0.9664], ["O", 0.9601, 0.495, 0.6334], ["O", 0.1829, 0.8841, 0.9651], ["O", 0.8691, 0.5038, 0.7862], ["O", 0.5646, 0.4018, 0.9133], ["Si", 0.8515, 0.1839, 0.6984], ["O", 0.0512, 0.4038, 0.8185], ["O", 0.3821, 0.535, 0.7931], ["Si", 0.1516, 0.2794, 0.668], ["N", 0.6456, 0.8246, 0.6356], ["La", 0.8271, 0.9689, 0.7615], ["O", 0.4562, 0.8176, 0.8843], ["O", 0.2696, 0.777, 0.7347], ["O", 0.8358, 0.2855, 0.9193], ["O", 0.6551, 0.7952, 0.9647], ["O", 0.0097, 0.5151, 0.8673], ["Si", 0.4582, 0.9659, 0.8941], ["Si", 0.4374, 0.3581, 0.9374], ["O", 0.3817, 0.1309, 0.8167], ["N", 0.309, 0.9577, 0.9122], ["Si", 0.118, 0.6378, 0.7193], ["O", 0.5065, 0.0256, 0.6322], ["O", 0.0506, 0.2097, 0.9203], ["Si", 0.7542, 0.9783, 0.6553], ["O", 0.4656, 0.005, 0.9644], ["O", 0.4965, 0.652, 0.6831], ["O", 0.1597, 0.6778, 0.6838], ["Si", 0.9701, 0.0419, 0.9289], ["O", 0.5176, 0.5964, 0.8763], ["O", 0.5382, 0.7723, 0.8307], ["Si", 0.5534, 0.3968, 0.7443], ["O", 0.8971, 0.5496, 0.9176], ["O", 0.6941, 0.8008, 0.733], ["O", 0.3546, 0.662, 0.6331], ["O", 0.9903, 0.0115, 0.9629], ["O", 0.487, 0.3204, 0.8568], ["O", 0.1481, 0.0292, 0.7863], ["Si", 0.114, 0.4672, 0.8491], ["Si", 0.3236, 0.1265, 0.7829], ["La", 0.9621, 0.3607, 0.7711], ["O", 0.3682, 0.5152, 0.7388], ["O", 0.1707, 0.811, 0.6316], ["La", 0.5965, 0.0636, 0.8158], ["O", 0.3778, 0.7864, 0.7899], ["O", 0.6728, 0.5463, 0.76], ["O", 0.7695, 0.1162, 0.7891], ["O", 0.3082, 0.6538, 0.9651], ["O", 0.0164, 0.9847, 0.6288], ["O", 0.0503, 0.7675, 0.8808], ["Si", 0.3852, 0.1474, 0.8521], ["O", 0.0508, 0.968, 0.9121], ["Si", 0.8125, 0.4952, 0.6443], ["N", 0.7788, 0.1202, 0.9648], ["Si", 0.3111, 0.4075, 0.7677], ["Si", 0.0268, 0.9774, 0.6632], ["O", 0.1415, 0.3558, 0.8705], ["Si", 0.6758, 0.329, 0.6955], ["O", 0.3146, 0.3432, 0.9151], ["O", 0.5309, 0.4574, 0.7121], ["O", 0.1858, 0.4979, 0.9178], ["O", 0.1704, 0.3218, 0.6335], ["O", 0.7142, 0.3637, 0.9626], ["O", 0.3243, 0.9635, 0.6748], ["Si", 0.1693, 0.5072, 0.9522], ["Si", 0.1723, 0.3494, 0.9043], ["N", 0.0083, 0.4918, 0.9629], ["Si", 0.0395, 0.8604, 0.7742], ["Si", 0.2931, 0.8384, 0.7669], ["Si", 0.8573, 0.4175, 0.9403], ["O", 0.5376, 0.2153, 0.6772], ["O", 0.1465, 0.2966, 0.7707], ["Si", 0.6305, 0.5514, 0.8926], ["O", 0.1023, 0.4909, 0.7302], ["N", 0.4013, 0.2976, 0.7658], ["Si", 0.4969, 0.6641, 0.6477], ["O", 0.9955, 0.2437, 0.6786], ["O", 0.6937, 0.2906, 0.834], ["O", 0.3833, 0.0196, 0.7689], ["O", 0.8225, 0.1141, 0.6319], ["O", 0.0437, 0.8447, 0.6754], ["N", 0.2911, 0.6104, 0.844], ["O", 0.3625, 0.1835, 0.9574], ["Si", 0.3289, 0.0007, 0.9482], ["O", 0.5039, 0.5276, 0.6324], ["O", 0.813, 0.3095, 0.6939], ["Si", 0.7554, 0.1131, 0.9298], ["Si", 0.778, 0.58, 0.7893], ["Si", 0.6583, 0.4136, 0.8429], ["Si", 0.4147, 0.5128, 0.7057], ["Si", 0.3843, 0.664, 0.8114], ["O", 0.8658, 0.9371, 0.6733], ["Si", 0.178, 0.8159, 0.6668], ["O", 0.7108, 0.0421, 0.6827], ["O", 0.8724, 0.158, 0.7313], ["O", 0.2821, 0.402, 0.6859], ["Si", 0.9301, 0.5909, 0.8832], ["O", 0.827, 0.644, 0.6308], ["O", 0.6998, 0.6792, 0.917], ["La", 0.8137, 0.7125, 0.7109], ["O", 0.3549, 0.1563, 0.6325], ["O", 0.2254, 0.0564, 0.8667], ["N", 0.755, 0.5396, 0.8703], ["O", 0.8099, 0.0007, 0.9171], ["Si", 0.4534, 0.6948, 0.8625], ["O", 0.814, 0.6693, 0.966], ["O", 0.6809, 0.35, 0.6296], ["N", 0.5129, 0.4993, 0.9619], ["Si", 0.6706, 0.662, 0.9514], ["O", 0.4631, 0.0533, 0.8638], ["O", 0.9935, 0.8927, 0.7432], ["O", 0.6612, 0.5152, 0.8159]]}, "definitions": "The barrier for holes is the channel's valence edge less the insulator's, and that for electrons is the insulator's conduction edge less the channel's. By our own rule, the glass's valence edge passes over one filled level for every 20 anions, which in oxides usually puts it 0.2 to 0.7 eV under the highest, and with nitrogen can put it further. Its conduction edge passes over up to as many empty levels that are spread over fewer than ten atoms.", "run_times": ["r²SCAN and HSE06 on the channel's crystal (8 atoms): 8 s on 16 vCPUs (Intel Xeon).", "melt, quench and vibrations of the glass with PET-MAD, 6 runs (114 atoms): 1,972 to 2,677 s each on 4 vCPUs (AMD EPYC).", "r²SCAN relaxation of the glass in the DFT code, 6 runs (114 atoms): 191 to 504 s each on 16 vCPUs (Intel Xeon).", "levels of the glass in the DFT code, once with HSE06 and twice with dielectric-dependent PBE0, 6 runs (114 atoms): 348 to 663 s each on 16 vCPUs (Intel Xeon).", "melt and quench of the insulator on the channel with PET-MAD, 10 runs (288 atoms): 1,220 to 2,070 s each on 16 vCPUs (AMD EPYC).", "r²SCAN relaxation of the stack in the DFT code, 10 runs (384 atoms): 210 to 698 s each on 16 vCPUs (Intel Xeon)."]}